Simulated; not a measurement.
{"formula": "BeSnAs2", "space_group": "I-42d", "property": "electronic permittivity and Born charges", "method": {"name": "HSE06 perturbation theory, with the ions held, on the structure from r²SCAN", "program": "dft", "known_error": "In our tests of HSE06 on 19 crystals without moments, the electronic permittivity was typically 2% from the measured one, and at worst 35% too low."}, "notes": ["The structure's stability wasn't tested in HSE06.", "The values leave out spin–orbit coupling.", "The remaining notes are on the crystal's structure and ground state.", "With spin–orbit coupling a gap in r²SCAN is usually too narrow, so it needn't be nearer the real one than the gap without."], "caution": "Some of these results are doubtful; see the notes after them.", "values": {"electronic_permittivity": null, "refractive_index": null, "principal_refractive_indices": null, "birefringence": null, "reflectance_below_the_gap": null, "electronic_polarisability_Å3_per_formula_unit": null, "electronic_permittivity_tensor": null, "born_charges_e": null}, "structure": {"cell": {"a": 5.613, "c": 11.293}, "sites": [["Be", "4a", 0, 0, 0], ["Sn", "4b", 0, 0, 0.5], ["As", "8d", 0.1974, 0.25, 0.125]], "relaxed_in": "r²SCAN", "starting_structure": "a calculated one from the Materials Project"}, "ground_state": {"method": "r²SCAN", "program": "dft", "energy_above_hull_meV_per_atom": 0, "magnetic_order": "none"}, "notes_on_the_results": {"notes": ["The numbers that follow are only as calculated, and are too unsure to count as results. The response to a field didn't converge with the k-points of our usual mesh, and a run on a finer one gave no result.", "Electronic permittivity ε∞, with the ions held: 10.62 in the plane of a and b and 10.08 along c, with a mean of 10.44. Well below the gap and above the vibrations, the mean gives a refractive index of 3.231, and the birefringence is 0.084, with the lower index for a field along c.", "Born charges in e, as means over directions: Be +1.15, Sn +2.24, As −1.69 (principal values −2.21, −1.49 and −1.38).", "Where the gap without exact exchange is narrow or closed, as it is here, HSE06's electronic permittivity can be far off.", "The remaining notes are on the crystal's structure and ground state.", "At its size, the gap in r²SCAN is typically 20 to 40% too narrow, by our tests, and can be under half the real one."]}, "run_times": {"this_property": ["HSE06 single point (8 atoms, 75 k-points): 43 s on 16 vCPUs (AMD EPYC).", "HSE06 DFPT permittivity and Born charges with their ground state (8 atoms, 75 k-points): 6.7 min on 16 vCPUs (AMD EPYC).", "r²SCAN DFPT permittivity and Born charges with their ground state (8 atoms, 75 k-points): 2.1 min on 4 vCPUs (AMD EPYC).", "r²SCAN DFPT permittivity and Born charges with their ground state (8 atoms, 147 k-points, 3,072-point k-mesh for the field's response in a reduced basis): 13 min on 32 vCPUs (AMD EPYC).", "HSE06 DFPT permittivity and Born charges with their ground state, unfinished (8 atoms, 6×6×6 k-mesh): 5.0 h on 16 vCPUs (AMD EPYC).", "Together these used 89 vCPU-hours."]}}